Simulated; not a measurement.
{"formula": "OsSi", "space_group": "P2_13", "property": "relaxed structure and ground state", "method": {"name": "optB86b-vdW", "program": "VASP 6.6.1", "in_general": "The crystal is relaxed with density functional theory in VASP, a plane-wave PAW code, using optB86b-vdW, a nonlocal van der Waals functional, with spin. DFT starts from a learned potential's guess (PET-MAD or PET-OMat) where that lies near the starting structure, and from the starting structure too where the guess goes far. A few collinear magnetic orders are tried wherever a moment survives, and the relaxation keeps the starting symmetry unless such an order lowers it. All this is at 0 K, for perfectly ordered crystals, without zero-point energy, spin–orbit coupling or a Hubbard U. VASP gives the energies, forces and stresses, and our own optimiser moves the atoms and the cell, with the stress corrected for the finite cutoff."}, "structure": {"cell": {"a": 4.777}, "sites": [["Os", "4a", 0.1266, 0.1266, 0.1266], ["Si", "4a", 0.4143, 0.4143, 0.4143]], "relaxed_in": "optB86b-vdW", "starting_structure": "a measured one from the Crystallography Open Database", "before_relaxation": {"space_group": "P2_13", "cell": {"a": 4.729}, "sites": [["Os", "4a", 0.11, 0.11, 0.11], ["Si", "4a", 0.41, 0.41, 0.41]]}}, "values": {"volume_Å3_per_atom": 13.63, "density_g_per_cm3": 13.3, "formation_energy_eV_per_atom": -0.32, "band_gap_eV": 0.49, "least_direct_gap_eV": 0.55, "magnetic_order": "none"}, "measured": ["Measured at an unlisted temperature: a = 4.729 Å (Korst et al., Journal of Physical Chemistry 61, 1541, 1957; COD 1527671). The relaxed volume is 3.1% larger. In the measured cell, the relaxed fractional coordinates put every atom within 0.14 Å of its measured place."], "notes_on_the_results": {"notes": ["Relaxed OsSi: space group P2_13, 8 atoms in the primitive cell, 13.63 Å³ per atom, 13.30 g/cm³", "Neighbours: Os has 7 Si (1 at 2.38, 3 at 2.42 and 3 at 2.78 Å) and 6 Os at 2.93 Å. Si has 7 Os (1 at 2.38, 3 at 2.42 and 3 at 2.78 Å). The shortest Si–Si distance is 2.97 Å.", "Formation energy: −0.320 eV per atom, from hcp Os (space group P6_3/mmc) and Si (space group Fd-3m).", "Magnetism: no moments survive from a start with parallel spins.", "Band gap (optB86b-vdW): 0.49 eV, indirect, from a point near k = (0.28, 0, 0) to a point near k = (0.38, 0.08, 0). At their nearest, the two edges' k-points lie 0.16 Å⁻¹ apart. The least direct gap is 0.55 eV, at a point near k = (0.35, 0.03, 0). Here k is in the reciprocal axes of the conventional cell."]}, "run_times": {"this_calculation": ["VASP, optB86b-vdW single point, 3 runs (8 atoms): from 26 s (54 k-points, spin-polarised, light settings) to 35 s (250 k-points) on 16 vCPUs (AMD EPYC), summing to 95 s.", "The learned potential PET-OMat, finite-difference Hessian to precondition DFT's relaxation (8 atoms): 12 s on 4 vCPUs (AMD EPYC).", "VASP, optB86b-vdW relaxation (8 atoms, 5×5×5 k-mesh, 3 steps): 54 s on 16 vCPUs (AMD EPYC).", "VASP, optB86b-vdW single point with band energies (8 atoms, 250 k-points, bands at 105 k-points): 77 s on 16 vCPUs (AMD EPYC).", "Together these used 61 vCPU-minutes."]}}